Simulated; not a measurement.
{"formula": "CaLa2IrO6", "space_group": "P2_1/c", "property": "electric field gradients and quadrupole couplings", "method": {"name": "r²SCAN", "program": "dft", "known_error": "These runs use the DFT code's usual PAW data, as the ground state did."}, "notes": ["The gradients are for atoms at rest. Vzz is the tensor's principal value of largest size. A coupling is the size of eQVzz/h, for the isotope's tabulated quadrupole moment Q (Stone, IAEA, INDC(NDS)-0833, 2021). A site's number counts its element's sites in the structure's order.", "Spin–orbit coupling is left out, which can move the gradients at and beside Ir. In our tests it moved some heavy elements' by next to nothing, and Bi's in Bi₂Se₃ by over half.", "The gradients are those of the magnetic state, whose order, uneven filling of the orbitals or slight distortion can give a site a gradient or an asymmetry that the structure's symmetry forbids. Where it makes a site's atoms differ, the largest is given. An NQR line leaves out the hyperfine field of that order, which would split it.", "The gradient at Ir depends on how its open d shell is filled, which spin–orbit coupling, left out here, can change. In our tests on four salts of Fe with nearly degenerate d orbitals, the splittings were mostly 1.6 to 3 times too large.", "The remaining notes are on the crystal's structure and ground state.", "The magnetic orders were compared without spin–orbit coupling, which is strong on Ir, and can change which is lowest.", "r²SCAN can choose the wrong magnetic order, or give one to a crystal that really has none."], "caution": "Some of these results are doubtful; see the notes after them.", "values": {"sites": {"Ca": {"Vzz_1e21_V_per_m2": 1.47, "asymmetry": 1.0, "isotope": "43Ca", "quadrupole_coupling_size_MHz": 1.45, "highest_NQR_line_MHz": 0.277}, "La": {"Vzz_1e21_V_per_m2": -11.5, "asymmetry": 0.29, "isotope": "139La", "quadrupole_coupling_size_MHz": 57.4, "highest_NQR_line_MHz": 12.2}, "Ir": {"Vzz_1e21_V_per_m2": -33.4, "asymmetry": 0.18, "Vzz_axis": "towards a neighbouring O", "isotope": "191Ir", "quadrupole_coupling_size_MHz": 660, "highest_NQR_line_MHz": 332}, "O1": {"Vzz_1e21_V_per_m2": 7.16, "asymmetry": 0.36, "isotope": "17O", "quadrupole_coupling_size_MHz": 4.43, "highest_NQR_line_MHz": 1.3}, "O2": {"Vzz_1e21_V_per_m2": 7.96, "asymmetry": 0.43, "isotope": "17O", "quadrupole_coupling_size_MHz": 4.93, "highest_NQR_line_MHz": 1.43}, "O3": {"Vzz_1e21_V_per_m2": 7.29, "asymmetry": 0.31, "isotope": "17O", "quadrupole_coupling_size_MHz": 4.51, "highest_NQR_line_MHz": 1.33}}}, "structure": {"cell": {"a": 5.69, "b": 5.953, "c": 9.878, "beta": 124.78}, "sites": [["Ca", "2a", 0, 0, 0], ["La", "4e", 0.2688, 0.0598, 0.7485], ["Ir", "2d", 0.5, 0, 0.5], ["O", "4e", 0.1587, 0.0372, 0.2676], ["O", "4e", 0.2635, 0.6894, 0.0561], ["O", "4e", 0.3819, 0.2181, 0.0591]], "relaxed_in": "r²SCAN", "starting_structure": "a calculated one from the Alexandria database"}, "ground_state": {"method": "r²SCAN", "program": "dft", "energy_above_hull_meV_per_atom": 15, "magnetic_order": "ferromagnetic", "kind_of_order_is_decided_in_this_method": false}, "notes_on_the_results": {"notes": ["By Löwdin's projections in the DFT code, Ir's d orbitals hold 7.01 electrons, and dxy + dx²−y² − (dxz + dyz)/2 − dz² is −0.54, with z along the axis of Vzz. These counts move charge from anions to cations, so they compare only between sites with like neighbours, and to about 0.03 electron. A positive imbalance makes Vzz more positive, but uneven p orbitals, which aren't counted, often outweigh it.", "The gradient at Ir is less sure than the known error says.", "Where the asymmetry is near 1, Vzz's sign and axis say little.", "The remaining notes are on the crystal's structure and ground state.", "The magnetic order is undecided, since the lowest states are too close to rank with confidence.", "The gap depends on the order: in r²SCAN and on the same k-points, another state, with opposed spins and no net moment, has a gap that is 0.06 eV wider.", "Without a U, the gap in r²SCAN of a compound with moments on an open d shell can be several times too narrow.", "We don't give the band gap with spin–orbit coupling, which is in doubt."]}, "run_times": {"this_property": ["r²SCAN single point with electric field gradients (20 atoms, 192 k-points, spin-polarised): 5.1 min on 4 vCPUs (Intel Xeon).", "r²SCAN single point (20 atoms, 192 k-points, spin-polarised): 46 s on 16 vCPUs (AMD EPYC).", "Together these used 33 vCPU-minutes."]}}